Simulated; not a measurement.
{"formula": "TiNi", "space_group": "Pm-3m", "property": "the elastic constants, and the bulk, shear and Young's moduli", "method": {"name": "small strains, starting from the crystal as relaxed in r²SCAN", "program": "our DFT code", "run_in": "r²SCAN", "as_run": ["Our DFT code strained the relaxed crystal, in r²SCAN."], "in_general": "The cell is strained slightly along each independent direction, its atoms are relaxed, and the elastic constants are read from the stresses, in the ground state's own method and magnetic order. The moduli are Hill's means for a dense polycrystal at 0 K. They say how a perfect crystal gives at first, and nothing of when it yields or breaks. Our DFT code, VASP or ABINIT gives the forces and stresses, and our own scripts fit the constants to them. Outside our DFT code they also relax the atoms, and they correct VASP's stress for its cutoff."}, "notes": ["Our DFT code strained the relaxed crystal, in r²SCAN."], "structure": {"cell": {"a": 2.988}, "sites": [["Ti", "1a", 0, 0, 0], ["Ni", "1b", 0.5, 0.5, 0.5]], "relaxed_in": "r²SCAN", "starting_structure": "a calculated one from the Materials Project"}, "values": {"bulk_modulus_in_GPa": 175, "shear_modulus_in_GPa": 35, "Young's_modulus_in_GPa": 97}, "notes_on_the_results": {"notes": ["Elastic constants in GPa (atoms relaxed under strains of about 2%): C₁₁ = 203, C₁₂ = 160, C₄₄ = 47.2.", "A polycrystal, by Hill's mean: bulk modulus 175 GPa, shear modulus 34.5 GPa, Young's modulus 97.1 GPa, Poisson's ratio 0.41."]}, "run_times": {"this_calculation": ["Our DFT code, r²SCAN relaxation in a fixed cell for the elastic constants, 2 runs (2 atoms, 27×27×27 k-mesh, 1 step): 12 to 13 s each on 16 vCPUs (AMD EPYC)."]}}